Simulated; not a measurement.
{"formula": "ZnBeTe2", "space_group": "Pna2_1", "property": "second-order optical susceptibility", "method": {"name": "r²SCAN perturbation theory to third order, for the electrons at low frequency with the ions held, on the structure from r²SCAN+rVV10", "program": "The DFT code, with our own scripts for the figures over directions", "known_error": "In our tests on 17 crystals with gaps over 1.5 eV in r²SCAN, a main entry was typically 15% from the one measured with infrared light and at worst 3 times it, in NaNO₂, and small entries were far rougher."}, "notes": ["The response has local fields but no excitons, and keeps r²SCAN's own gap, which is about 2.3 eV on its k-mesh, though a mesh can miss the band edges.", "d is half of χ⁽²⁾, in Voigt's notation with x, y and z along a, b and c. Symmetry, and Kleinman's at low frequency, gives the entries that aren't listed, and all change sign in the inverted crystal.", "A powder's d is Kurtz and Perry's root mean square over orientations, which ignores phase matching. The largest d is a size, without its sign.", "Miller's ratio is the powder's d over the cube of the mean linear susceptibility.", "The values leave out spin–orbit coupling.", "The remaining notes are on the crystal's structure and ground state.", "The gap in r²SCAN+rVV10 is typically 20 to 30% too narrow, by our tests.", "With spin–orbit coupling a gap in r²SCAN+rVV10 is usually too narrow, so it needn't be nearer the real one than the gap without."], "values": {"powder_d_pm_per_V": 15.4, "largest_d_with_pump_and_harmonic_polarised_alike_pm_per_V": 34.5, "light_polarised_for_that_d": "along c", "d_pm_per_V": {"d33": -34.5, "d32": 11.5, "d31": 10.4}, "refractive_indices_for_light_polarised": {"along a": 2.68, "along b": 2.701, "along c": 2.727}, "miller_ratio_pm_per_V": 0.061}, "structure": {"cell": {"a": 7.128, "b": 8.268, "c": 6.81}, "sites": [["Zn", "4a", 0.0863, 0.1241, 0], ["Be", "4a", 0.0787, 0.6257, 0.0017], ["Te", "4a", 0.071, 0.6132, 0.6414], ["Te", "4a", 0.0955, 0.1368, 0.6142]], "relaxed_in": "r²SCAN+rVV10", "starting_structure": "a calculated one from the Alexandria database"}, "ground_state": {"method": "r²SCAN+rVV10", "program": "dft", "energy_above_hull_meV_per_atom": 10, "magnetic_order": "none"}, "run_times": {"this_property": ["r²SCAN DFPT Raman tensors and χ⁽²⁾ with their ground state (16 atoms, 48 k-points, 150-point k-mesh for the density and further k-points of its own for the field's response): 27 min on 16 vCPUs (Intel Xeon)."]}}